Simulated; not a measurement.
{"formula": "Ba3SnP3", "space_group": "P2_1/c", "property": "point defect", "of": {"defect": "interstitial H"}, "method": {"name": "HSE06 supercell at one k-point, with the atoms held where r²SCAN+rVV10 left them after a search in PBEsol, and corrected for its size", "program": "VASP 6.6.1, with our DFT code for the band gap and the permittivities, and pydefect 0.10.1 for the correction", "known_error": "Hydrogen's levels were 0.09 eV from measured ones on average in eight semiconductors."}, "notes": ["Charges from +1 to −1 were calculated, in a supercell of 56 atoms whose images lie 9.5 Å apart. There, at one mean-value k-point, away from Γ, VASP relaxed 13 defect structures with PBEsol, and then, with r²SCAN+rVV10, the best at each charge that the defect held. A relaxation stops, often at its first step in the second functional, once it is predicted to gain under 4 meV more in the first or 8 meV in the second, and that gain is counted. One that runs out of steps may have up to 50 meV left. The size correction (after Kumagai and Oba) uses a static permittivity of 21 to 28 by axis.", "VASP then ran HSE06 on three of the defect's structures and on the perfect cell, with the atoms held. Those are the states that were stable in r²SCAN or might become so, and the hybrid hasn't tested any other charge. The valence-band top is the perfect cell's highest level, moved by r²SCAN's step from its k-point to the true top, and the gap of 1.4 eV is HSE06's by our DFT code. These values leave out spin–orbit coupling, which hardly changes the ground state's gap.", "Only its likeliest places were calculated, so a lower one may have been missed. Only the nearest neighbours are listed, so longer bonds may be left out."], "caution": "The crystal's structure or ground state is in some doubt; see the notes after the results.", "structure": {"cell": {"a": 8.819, "b": 12.697, "c": 8.625, "beta": 114.23}, "sites": [["Ba", "4e", 0.0001, 0.1648, 0.0088], ["Ba", "4e", 0.2321, 0.5696, 0.2016], ["Ba", "4e", 0.4396, 0.2053, 0.821], ["Sn", "4e", 0.3354, 0.5062, 0.8616], ["P", "4e", 0.1664, 0.1322, 0.433], ["P", "4e", 0.2574, 0.6972, 0.8749], ["P", "4e", 0.3407, 0.0314, 0.0806]], "relaxed_in": "r²SCAN+rVV10", "starting_structure": "a calculated one from the Materials Project"}, "values": {"host_band_gap_eV": 1.38, "stable_charges": [1, -1], "transition_levels": [{"charges": "+1/-1", "above_valence_band_eV": 0.66, "below_conduction_band_eV": 0.72}]}, "ground_state": {"method": "r²SCAN+rVV10", "program": "our DFT code", "energy_above_hull_meV_per_atom": 0, "magnetic_order": "none"}, "notes_on_the_results": {"notes": ["As the Fermi level rises through the gap, the defect's charge goes from +1 to −1. (+1/−1) lies 0.66 eV above the valence-band top and 0.72 eV below the conduction-band bottom. It takes more than one electron at once (negative U), and there the charge 0 lies 0.57 eV higher.", "Counting from the valence-band top, the study from r²SCAN+rVV10's energies, in the same gap, has (+1/−1) at 0.61 eV.", "At a charge of +1, it has 1 P at 1.41 Å. At a charge of −1, it has 4 Ba at 2.62 to 2.79 Å and 1 P at 3.11 Å.", "The remaining notes are on the crystal's structure and ground state.", "At its size, the gap in r²SCAN+rVV10 is typically 20 to 40% too narrow, by our tests, and can be under half the real one."]}, "run_times": {"this_property": ["Our DFT code, r²SCAN single point (28 atoms, 12 k-points): 24 s on 4 vCPUs (AMD EPYC).", "Our DFT code, r²SCAN single point (28 atoms, 48 k-points): 22 s on 16 vCPUs (AMD EPYC).", "Our DFT code, r²SCAN single point with band energies, 3 runs (28 atoms, 12 k-points): from 11 s (bands at 10 k-points) to 31 s (bands at 49 k-points) on 16 vCPUs (AMD EPYC), summing to 57 s.", "Our DFT code, HSE06 single point with band energies (28 atoms, 10 k-points, bands at 6 k-points): 6.3 min on 32 vCPUs (AMD EPYC).", "Our DFT code, r²SCAN single point with band energies (28 atoms, 24 k-points, bands at 4 k-points): 14 s on 16 vCPUs (AMD EPYC).", "Our DFT code, r²SCAN DFPT Γ-point phonons, permittivity and Born charges with their ground state (28 atoms, 32 k-points, further k-points of its own for the field's response): 6.4 min on 16 vCPUs (AMD EPYC).", "pydefect, finite-size charge corrections, 16 runs: 2 to 3 s each on 4 vCPUs (AMD EPYC), summing to 36 s.", "Its runs, timed or not, include those on the perfect crystal, and the semilocal search for the defect's structures."]}}